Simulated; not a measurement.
{"formula": "NaCaGeO3(OH)", "space_group": "P2_1", "property": "orbital make-up of the electronic states", "method": {"name": "r²SCAN, with Löwdin's projections of the states", "program": "our DFT code", "known_error": "In our tests on 61 crystals, our DFT code and VASP agreed within 0.05 eV on a centre and 1 point on a share nine times in ten, but another choice of orbitals often changes a share by 10 to 60% of itself, and typically moves a centre by 0.1 eV, or by 0.3 for an early metal's d and 0.7 for a metal's p."}, "notes": ["Our DFT code projects the states on free atoms' orbitals, made orthogonal by Löwdin's method, and our own script averages over energy, so counts and shares are approximate.", "A shell's centre is the mean energy of the middle 80% of its filled states, over all its element's atoms, and its marks are the means around their 10% and 90% points. Its count includes its share of the bonds, so a formally empty shell has one too.", "What a shell has below the lowest energy that is counted, as in the 2s bands of N, O and F, is left out, so its count can be short.", "Energies are from the valence-band top, and states are counted down to −12 eV, or −17 for Ge 4s. A shell may have gaps between its marks, so its centre is a mean and needn't be a level. Weight in a distant band can pull a mark far out, and the centre too.", "The shares of the highest filled and the lowest empty state are means over any states that are degenerate with them. Those within 0.3 eV can differ, since a flatter band nearby can outweigh that state.", "The empty d shell of Ca is projected on for the shares, and not for the counts.", "The d shell of Ca is wide enough to take in part of the neighbours' states, so its weight in the filled states can be too high.", "The remaining notes are on the crystal's structure and ground state.", "The gap in r²SCAN is typically 20 to 30% too narrow, by our tests."], "caution": "Some of these results are doubtful; see the notes after them.", "structure": {"cell": {"a": 5.549, "b": 7.113, "c": 5.576, "beta": 115.76}, "sites": [["Na", "2a", 0.1312, 0, 0.2403], ["Ca", "2a", 0.4959, 0.7502, 0.0072], ["Ge", "2a", 0.1535, 0.5116, 0.3759], ["O", "2a", 0.1906, 0.0011, 0.8134], ["O", "2a", 0.2614, 0.5025, 0.7202], ["O", "2a", 0.2952, 0.3042, 0.2929], ["O", "2a", 0.2948, 0.7029, 0.2874], ["H", "2a", 0.4606, 0.266, 0.4625]], "relaxed_in": "r²SCAN", "starting_structure": "a calculated one from the Open Quantum Materials Database"}, "values": {"filled_shells": {"Ge 4s": {"electrons_per_atom": 0.5, "centre_eV": -6.21, "lower_mark_eV": -6.9, "upper_mark_eV": -4.8}, "Ge 4p": {"electrons_per_atom": 1.0, "centre_eV": -3.1, "lower_mark_eV": -5.0, "upper_mark_eV": -1.8}, "O 2p": {"electrons_per_atom": 5.2, "centre_eV": -1.61, "lower_mark_eV": -4.9, "upper_mark_eV": -0.2}, "H 1s": {"electrons_per_atom": 0.4, "centre_eV": -5.83, "lower_mark_eV": -6.9, "upper_mark_eV": -3.8}}, "shares_within_0.3_eV_of_the_valence_band_top_percent": {"O 2p": 97, "Ca 3d": 1, "the rest": 2}, "shares_within_0.3_eV_of_the_conduction_band_bottom_percent": {"Ge 4s": 9, "O 2p": 9, "H 1s": 2, "the rest": 80}, "shares_of_the_highest_filled_state_percent": {"O 2p": 98, "Ca 3d": 1, "the rest": 1}, "shares_of_the_lowest_empty_state_percent": {"Ge 4s": 9, "O 2p": 6, "H 1s": 2, "the rest": 83}}, "ground_state": {"method": "r²SCAN", "program": "our DFT code", "energy_above_hull_meV_per_atom": 0, "magnetic_order": "none"}, "notes_on_the_results": {"notes": ["The rest of the states lies in shells that aren't named, such as most elements' outer s, or in no orbital, as between the atoms. At the conduction-band bottom it is so large that the named shells are a poor description. Most metals' empty p shells aren't projected on, so their neighbours' counts and shares take in part of that weight."]}, "run_times": {"this_property": ["Our DFT code, r²SCAN single point with density of states, 2 runs (16 atoms, 100 k-points, 968-point k-mesh for the density of states): 30 to 65 s each on 16 vCPUs.", "Of these, the runs added for the analysis of the shells (methods run: r²SCAN) used 17 vCPU-minutes.", "Of these, the runs added for the analysis of the band edges (methods run: r²SCAN) used 8.0 vCPU-minutes.", "A calculation may also rest on runs that weren't added for it."]}}